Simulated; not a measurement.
{"formula": "CaLa2O2", "space_group": "I4/mmm", "property": "plasma frequency and Fermi velocity", "method": {"name": "r²SCAN+rVV10", "program": "The DFT code and BoltzTraP2 26.3.1", "known_error": "In our tests on 28 metals, its plasma frequencies missed the measured ones by 13% in the median and were mostly too high, most of all in the magnets Fe and FeSn, at 1.7 and 2.6 times the measured."}, "notes": ["BoltzTraP2 interpolated the bands from 157 irreducible k-points. The sums over the Fermi surface are at 300 K, without spin–orbit coupling. The plasma frequency is Drude's, unscreened. All electrons are taken to have one mean free path λ, which isn't calculated. Correlations that make electrons heavier are left out.", "These are the figures of the magnetic order that is given, and can change much with that order.", "The remaining notes are on the crystal's structure and ground state.", "Without a U, r²SCAN+rVV10 can turn an insulating oxide or halide with moments into a metal.", "r²SCAN+rVV10 can give a metal moments that are too large, or that the real one lacks, and can choose the wrong order."], "values": {"plasma_frequency_eV": 2.7, "rms_fermi_velocity_1e5_m_per_s": 4.08, "resistivity_times_mean_free_path_1e-16_ohm_m2": 29.7, "lowest_plasma_frequency_eV": 1.61, "highest_plasma_frequency_eV": 3.11, "resistivity_times_mean_free_path_along_best_axis_1e-16_ohm_m2": 22.7, "resistivity_times_mean_free_path_along_worst_axis_1e-16_ohm_m2": 75.7, "spin_polarisation_of_current_percent": -24}, "structure": {"cell": {"a": 4.146, "c": 17.468}, "sites": [["Ca", "2a", 0, 0, 0], ["La", "4e", 0, 0, 0.3165], ["O", "4d", 0, 0.5, 0.25]], "relaxed_in": "r²SCAN+rVV10", "starting_structure": "a calculated one from the Alexandria database"}, "ground_state": {"method": "r²SCAN+rVV10", "program": "dft", "energy_above_hull_meV_per_atom": 123, "magnetic_order": "ferromagnetic"}, "notes_on_the_results": {"notes": ["The plasma frequency is 3.11 eV in the ab plane and 1.61 along c, with a root mean square of 2.70.", "The resistivity times λ is 22.7 × 10⁻¹⁶ Ω m² in the ab plane and 75.7 along c, with a harmonic mean of 29.7.", "The mean plasma frequency is 1.67 eV for the majority spin and 2.12 eV for the minority spin, which add in squares. In these sums the two spins have 0.25 and 0.26 states per eV and atom, with root-mean-square velocities of 3.60 and 4.50 × 10⁵ m/s. With one relaxation time, the current's spin polarisation is 24%, in favour of the minority spin."]}, "run_times": {"this_property": ["r²SCAN+rVV10 single point with band energies, 3 runs (5 atoms, 576 k-points, spin-polarised): from 15 s (bands at 60 k-points) to 29 s (bands at 320 k-points) on 16 vCPUs (AMD EPYC), summing to 65 s.", "BoltzTraP2, band interpolation and Boltzmann transport, 2 runs (5 atoms, 9 bands): 5 s (60 irreducible k-points) and 6 s (157 irreducible k-points) on 4 vCPUs (AMD EPYC).", "Together these used 18 vCPU-minutes."]}}